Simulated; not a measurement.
{"formula": "BaAl2Se4", "space_group": "Cccm", "property": "electronic permittivity and Born charges", "method": {"name": "HSE06 perturbation theory, with the ions held, on the structure from r²SCAN+rVV10", "program": "dft", "known_error": "In our tests of HSE06 on 19 crystals without moments, the electronic permittivity was typically 2% from the measured one, and at worst 35% too low."}, "notes": ["The indices and the reflectance, at normal incidence, hold well below the gap and above the vibrations, and the polarisability is by Clausius and Mossotti's relation. A single permittivity is a mean over directions, and the single index and the reflectance follow from the mean electronic permittivity. The principal indices are listed lowest first, and the birefringence is their spread.", "Tensors have x along a and y in the plane of a and b, and a Born tensor is that of the atom at its site's listed position, with a row for each direction of the field. An element's sites are numbered in the structure's order.", "The structure's stability wasn't tested in HSE06.", "The remaining notes are on the crystal's structure and ground state.", "The gap in r²SCAN+rVV10 is typically 20 to 30% too narrow, by our tests."], "structure": {"cell": {"a": 6.192, "b": 11.353, "c": 11.385}, "sites": [["Ba", "4a", 0, 0, 0.25], ["Al", "8l", 0.0007, 0.2568, 0], ["Se", "8k", 0.25, 0.25, 0.1612], ["Se", "8l", 0.2404, 0.911, 0]], "relaxed_in": "r²SCAN+rVV10", "starting_structure": "a calculated one from the Materials Project"}, "values": {"electronic_permittivity": 4.74, "refractive_index": 2.18, "principal_refractive_indices": [2.135, 2.136, 2.259], "birefringence": 0.123, "reflectance_below_the_gap": 0.137, "electronic_polarisability_Å3_per_formula_unit": 26.5, "electronic_permittivity_tensor": [[5.1, 0, 0], [0, 4.56, 0], [0, 0, 4.56]], "born_charges_e": [{"site": "Ba", "mean": 2.67, "tensor": [[1.95, 0, 0], [0, 3.01, 0], [0, 0, 3.04]]}, {"site": "Al", "mean": 2.32, "tensor": [[3.26, -0.28, 0], [-0.01, 1.86, 0], [0, 0, 1.84]]}, {"site": "Se1", "mean": -1.83, "tensor": [[-2.12, -0.32, 0], [-0.33, -1.43, 0], [0, 0, -1.92]]}, {"site": "Se2", "mean": -1.83, "tensor": [[-2.11, 0.28, 0], [0.23, -1.94, 0], [0, 0, -1.44]]}]}, "ground_state": {"method": "r²SCAN+rVV10", "program": "dft", "energy_above_hull_meV_per_atom": 0, "magnetic_order": "none"}, "run_times": {"this_property": ["HSE06 single point (14 atoms, 12 k-points): 12 s on 16 vCPUs (AMD EPYC).", "HSE06 DFPT permittivity and Born charges with their ground state (14 atoms, 12 k-points, further k-points of its own for the field's response): 61 s on 16 vCPUs (AMD EPYC).", "Together these used 19 vCPU-minutes."]}}